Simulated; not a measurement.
{"material": "amorphous Al₆₁Si₃₉ oxide", "family": "silicate glasses and oxynitrides", "design": {"base": "Si", "second": "Al", "second_percent": 61, "third": null, "third_percent": 0, "fourth": null, "fourth_percent": 0, "nitrogen": 0}, "nominal_atomic_percent": {"Al": 22.63, "O": 62.89, "Si": 14.47}, "method": "The learned potential PET-MAD-S 1.6 cooled 6 melts of about 97 atoms (starting temperature 3500 to 4000 K) at 78 to 89 K/ps, with its pressure corrected to DFT's, to 45% of their starting temperature, and then to 300 K in a few ps. r²SCAN+rVV10 then relaxed each glass's atoms and volume at 0 K. Springs kept the hot anions from pairing. So fast a quench leaves more disorder than a real glass has, and the composition may really crystallise or unmix. VASP then calculated the cells in r²SCAN+rVV10 at one k-point, without spin. A cell counts as relaxed if no force is over 0.15 eV/Å. A learned potential proposes how the ions follow a strain or a field, and directions in which it slides are pinned. That can leave one cell's modulus a fifth too high. The moduli are Voigt's averages, an upper bound. Neighbours are counted within 1.32 times the cation's usual distance to its three nearest anions, and their means are over the cations. The mean bond length averages each kind of bond's median. The formation energy is from the elements' crystals and molecules, whose runs had their own cutoff and k-meshes, with no correction. The electrons' responses are plain r²SCAN's. The spectrum is of independent electrons on a finer mesh, with the empty bands raised by HSE06's shift. Tauc's line is fitted where α is 30,000 to 200,000 per cm, and no gap is given where it ends well below the cells' lowest transitions. The index is at 633 nm, from ε∞ in a finite field, with that spectrum's dispersion.", "check_against_measurements": {"summary": "Against measurements on dense films and bulk glasses of oxides and oxynitrides, this method's mean error, and its root-mean-square error in a change, were: density 1% low and 5% (45 cases); Young's modulus 18% low and 21% (29 cases); index 1% high and 3% (34 cases); dielectric constant κ 3% low and 37% (76 cases); Tauc gap 13% low and 23% (31 cases, and 1 with no value). Over amorphous materials of all sorts, they were 1% high and 2% for 50 bond lengths, and 1% high and 13% for 53 coordination numbers. No formation energy or thermal conductivity was compared.", "properties": {"density": {"bar": "met", "least_change_taken_as_resolved": "12%"}, "Young's modulus": {"bar": "missed, with an error in a change of 21% (23% among films), against a bar of 11% and 64% for predicting no change", "least_change_taken_as_resolved": "26%"}, "refractive index": {"bar": "missed, with an error in a change of 4.1% among films, against a bar of 3.5% and 19% for predicting no change", "least_change_taken_as_resolved": "7%"}, "dielectric constant κ": {"bar": "missed, with an error in a change of 37% (45% among films), against a bar of 15% and 90% for predicting no change", "least_change_taken_as_resolved": "57%"}, "Tauc gap": {"bar": "missed, with an error in a change of 23%, against a bar of 9% and 39% for predicting no change", "least_change_taken_as_resolved": "26%"}, "mean bond length": {"bar": "missed, with an error in a change of 2.7% among films, against a bar of 2% and 22% for predicting no change", "least_change_taken_as_resolved": "4%"}, "mean coordination number": {"bar": "missed, with an error in a change of 13% (15% among films), against a bar of 10% and 69% for predicting no change", "least_change_taken_as_resolved": "17%"}}}, "density_g_per_cm3": {"mean": 2.747, "standard_error": 0.065, "cells": 6}, "youngs_modulus_gpa": {"mean": 109.245, "standard_error": 7.516, "cells": 6}, "refractive_index": {"mean": 1.575, "standard_error": 0.016, "cells": 4}, "static_dielectric_constant": {"mean": 6.291, "standard_error": 0.309, "cells": 4}, "tauc_gap_ev": {"mean": 6.058, "standard_error": 0.079, "cells": 4}, "mean_coordination": {"mean": 4.273, "standard_error": 0.041, "cells": 6}, "mean_bond_length_angstrom": {"mean": 1.737, "standard_error": 0.003, "cells": 6}, "formation_energy_ev_per_atom": {"mean": -3.074, "standard_error": 0.004, "cells": 6}, "reuss_lower_bound_on_youngs_modulus_gpa": 98.839, "neighbours": {"Al": {"O": {"number": 4.432, "median_distance_angstrom": 1.804}}, "O": {"Al": {"number": 1.598, "median_distance_angstrom": 1.804}, "Si": {"number": 0.923, "median_distance_angstrom": 1.623}}, "Si": {"O": {"number": 4.024, "median_distance_angstrom": 1.623}}}, "spectrum": {"note": "Near and below the gap it includes the defect states that so fast a quench leaves.", "photon_energy_ev": [5.1, 5.6, 6.1, 6.6, 7.1, 7.6, 8.1, 8.6, 9.1], "epsilon_2": [0.0, 0.005, 0.02, 0.078, 0.167, 0.303, 0.468, 0.669, 0.836]}, "notes_on_the_results": {"remarks": ["HSE06's highest filled and lowest empty levels at Γ, which may be a defect's, lie 5.22, 5.59, 5.96, 5.57 eV apart in the cells. It puts the six levels on each side of the gap 1.15 eV further apart, on average, than r²SCAN does.", "Tauc's line is fitted to the cells' mean r²SCAN spectrum of independent electrons, raised by that much, where α is 30,000 to 200,000 cm⁻¹. α first reaches 10,000 cm⁻¹ at 6.50 eV and 100,000 cm⁻¹ at 8.05 eV.", "The cells' own indices are 1.529, 1.580, 1.599, 1.591, and those cells' mean density is 2.683 g/cm³."]}, "run_times": ["melt and quench on the learned potential PET-MAD-S 1.6, 6 runs (97 atoms): 4,345 to 4,601 s each on 4 vCPUs (Intel Xeon).", "r²SCAN+rVV10 relaxation in VASP, 6 runs (97 atoms): 208 to 385 s each on 16 vCPUs (AMD EPYC, Intel Xeon).", "r²SCAN response to a field in VASP, 4 runs (97 atoms): 440 to 895 s each on 16 vCPUs (AMD EPYC, Intel Xeon).", "r²SCAN response to a field in VASP (again, by damped steps, as the Born charges had missed their sum rule) (97 atoms): 860 s on 16 vCPUs (AMD EPYC).", "r²SCAN+rVV10 force constants in VASP, 4 runs (97 atoms): 402 to 778 s each on 16 vCPUs (AMD EPYC).", "r²SCAN+rVV10 elastic constants in VASP, 6 runs (97 atoms): 532 to 1,003 s each on 16 vCPUs (AMD EPYC, Intel Xeon).", "HSE06 levels in VASP, 4 runs (97 atoms): 113 to 184 s each on 16 vCPUs (AMD EPYC, Intel Xeon).", "r²SCAN optical spectrum in VASP, 4 runs (97 atoms): 339 to 638 s each on 16 vCPUs (AMD EPYC)."]}